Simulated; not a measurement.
{"fragment": "RuF5", "formula": "RuF5", "face": "RuAl(100)", "about": "Part of a network of reactions for the thermal atomic layer deposition of RuAl on itself. The slab was cut from the crystal at rev-vdW-DF2's lattice (a = 2.993 Å), and is 8.8 Å thick, with its lowest 57% of atoms held and Al outermost. In rev-vdW-DF2 it had the lowest surface energy of 8 endings of 5 low-index faces that aren't polar, each in its smallest cell, at chemical potentials midway between those of the film's equilibria with its two neighbouring solids. In rev-vdW-DF2's tests of this slab with Cl, CO and an adatom, a finer k-mesh than the energies' moved an energy of adsorption by up to 0.02 eV (0.9%), a wider cell (where the site was the same) by 0.02 eV (0.9%), and more held layers by 0.02 eV (1.2%), where the percentages are of those energies' mean size.", "method": "Plane-wave PAW DFT. rev-vdW-DF2 made the structures and vibrations, from starts that learned potentials proposed, and r²SCAN+rVV10, optB88-vdW and RPBE are single points on those structures. optB88-vdW is close kin to rev-vdW-DF2, so their agreement shows little, and RPBE has no dispersion, so it binds large fragments too weakly. A star marks what is adsorbed. Each fragment is alone in its cell on a clean face, where a film that grows is crowded and rough. Energies are electronic, with no zero-point energy unless they say so. The slab is Al48Ru36, with its lowest 48 atoms held, in a cell of 1.07 nm² by 27.5 Å, with a dipole correction. Its k-mesh is 2×2 shifted for structures and 3×3 for energies, which are extrapolated from a Gaussian smearing of 0.2 eV. Each energy had a search for lower electronic states. rev-vdW-DF2's also tested for a magnet, and the other methods have spin only where it found one. Free molecules and solids were relaxed in rev-vdW-DF2 too, in cells and meshes of their own, and each method has one cutoff for them and the slab. Atoms count as bonded within 1.22 times the sum of their covalent radii plus 0.1 Å, and hollows of different stacking aren't told apart. Wavenumbers are with the slab held still, so by the reduced mass the stretch of a bond to one of its atoms is too low, by up to about half where that atom is much the lighter.", "search": "The learned potential PET-MAD relaxed 112 starts, which were made by bringing the free molecule down onto the face, and as that could put its centre on the slab, 72 more that were docked. It then tried 96 changes to the lowest. Another learned potential relaxed 144 more starts. DFT relaxed 2 of the proposed structures.", "known_errors": ["Against 9 binding energies of H, O and small molecules on Ru, Rh and Ir, derived from measurements, the mean absolute error was 0.33 eV (29% of the mean size) in rev-vdW-DF2, 0.49 (43%) in r²SCAN+rVV10, 0.33 (29%) in optB88-vdW and 0.29 (25%) in RPBE. In rev-vdW-DF2, all of them were too strong. RPBE's error is mostly that of NH₃ and two alkanes, which it binds too weakly or not at all. In rev-vdW-DF2, 7 differences between them of over 0.2 eV (0.61 on average) were 25% off, and 100% had the right sign. So rev-vdW-DF2 missed our pass mark (0.2 eV and 25%, with differences under 50% off and 85% right in sign). Trends between faces are barely tested. No measured case had a halogen, a precursor or a large ligand, or was on Mo or a compound.", "In all 26 whole reactions that were checked against tabulated enthalpies (of metal halides, carbonyls and RuO₄), all four methods put the way from the gaseous precursor to the film too far uphill, by a mean 1.6 to 1.9 eV a molecule (47% to 57% of the mean size). Their spread doesn't show this error, and how it's shared among the steps is unknown.", "A random 75 early fragments were searched again, about three times as hard and from another seed. In rev-vdW-DF2 that found a state over 0.1 eV lower (3% of a mean formation energy) in 6 of them, by at most 0.8 eV. The larger ones among them had had about 50 to 65 starts on PET-MAD, where later ones have 112."], "first_starts_that_became_something_else_on_PET-MAD": {"RuF4* + F*": 45, "RuF3* + 2 F*": 4, "RuF2* + 3 F*": 1}, "adsorption_energy_eV": {"reaction": "RuF5(g) → RuF5*", "unpaired_electrons_in_the_gas": 3, "rev-vdW-DF2": -8.92, "r²SCAN+rVV10": -9.21, "optB88-vdW": -9.2, "RPBE": -7.77, "range": "1.44 eV, 16% of their mean size (0.29 eV without RPBE)", "signs": "agree"}, "formation_energy_eV": {"reaction": "Ru(solid) + 5 HF(g) → RuF5* + 2.5 H2(g)", "rev-vdW-DF2": -4.53, "r²SCAN+rVV10": -5.16, "optB88-vdW": -5.19, "RPBE": -3.61, "range": "1.58 eV, 34% of their mean size (0.66 eV without RPBE)", "signs": "agree"}, "desorption": {"about": "Whole, by detailed balance with an ideal gas, assuming that every collision sticks with no barrier, on 15 sites a nm². It may react sooner. The adsorbate's atoms vibrate harmonically on a rigid slab, with imaginary modes and those under 50 cm⁻¹ raised to that, which understates the entropy of what is loosely bound.", "°C": [200, 300, 400], "rev-vdW-DF2_zero_point_change_on_adsorbing_eV": 0.03, "free_energy_of_adsorption_at_10_Pa_eV": {"rev-vdW-DF2": [-7.45, -7.16, -6.87], "r²SCAN+rVV10": [-7.74, -7.45, -7.16], "optB88-vdW": [-7.73, -7.43, -7.14], "RPBE": [-6.3, -6.01, -5.72]}, "log10_rate_constant_per_s": {"rev-vdW-DF2": [-75.6, -59.2, -47.7], "r²SCAN+rVV10": [-78.7, -61.8, -49.9], "optB88-vdW": [-78.6, -61.7, -49.8], "RPBE": [-63.4, -49.1, -39.1], "range": [15.3, 12.7, 10.8], "range_without_RPBE": [3.1, 2.6, 2.2]}}, "in_rev-vdW-DF2": {"bonded": "Ru to 4 Al and 1 Ru; F to 1 Al (×4)", "bonds_to_the_slab_Å": {"Ru1–Al(s)": [2.73, 2.73, 2.73, 2.73], "Ru1–Ru(s)": [3.08], "F2–Al(s)": [1.78], "F3–Al(s)": [1.78], "F4–Al(s)": [1.78], "F5–Al(s)": [1.78]}, "own_bonds_Å": {"Ru1–F2": 2.11, "Ru1–F3": 2.11, "Ru1–F4": 2.11, "Ru1–F5": 2.11, "Ru1–F6": 1.92}, "bader_charge_e": -2.98, "bader_charges_e": {"Ru1": 0.84, "F2": -0.81, "F3": -0.81, "F4": -0.81, "F5": -0.81, "F6": -0.58}, "work_function_eV": {"clean": 3.36, "with_it": 5.58}, "d_band_centre_of_the_bonded_atoms_when_clean_eV": -1.24, "largest_move_of_a_slab_atom_Å": 0.17, "wavenumbers_cm-1": "68 69 105 141 152 152 171 193 194 363 364 367 367 467 468 471 471 578", "structure_Å": "Ru1 0.00 0.00 1.88; F2 0.41 -2.07 1.95; F3 -0.41 2.07 1.95; F4 2.07 0.41 1.95; F5 -2.07 -0.41 1.95; F6 0.00 0.00 3.80; Ru(s) 0.00 0.00 -1.20; Al(s) -0.42 2.08 0.17; Al(s) 2.08 0.41 0.17; Al(s) -2.08 -0.41 0.17; Al(s) 0.42 -2.08 0.17"}, "run_times": ["a search for a fragment's poses with the learned potential PET-MAD (90 atoms): 1,112 s on 16 vCPUs (Intel Xeon).", "relaxations with a learned potential, and not DFT (90 atoms): 36 s on one shared H100.", "rev-vdW-DF2 relaxation of a slab, 3 runs (84 to 90 atoms): 28 to 400 s each on 16 vCPUs (AMD EPYC, Intel Xeon).", "rev-vdW-DF2 single point on a slab, with a search for lower electronic states, 3 runs (84 to 90 atoms): 16 to 318 s each on 16 vCPUs (AMD EPYC).", "r²SCAN+rVV10 single point on a slab, with a search for lower electronic states, 2 runs (84 to 90 atoms): 105 to 155 s each on 16 vCPUs (AMD EPYC).", "optB88-vdW single point on a slab, with a search for lower electronic states, 2 runs (84 to 90 atoms): 30 to 88 s each on 16 vCPUs (AMD EPYC, Intel Xeon).", "RPBE single point on a slab, with a search for lower electronic states, 2 runs (84 to 90 atoms): 25 to 40 s each on 16 vCPUs (AMD EPYC).", "rev-vdW-DF2 force constants of an adsorbate by finite differences in the DFT code (90 atoms): 699 s on 16 vCPUs (AMD EPYC)."]}